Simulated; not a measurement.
{"formula": "Tl2AgBr3Cl", "space_group": "Amm2", "property": "magnetic ground state among collinear orders", "method": {"name": "r²SCAN+rVV10", "program": "dft", "known_error": "On insulators without a U in our tests, it told rightly whether a magnet has a net moment or is an antiferromagnet in 124 of 135, missed measured ordered moments by 0.4 μB on average, and gave an order to 9 of 22 that really have none. Its competing phases and elements may have used any of our builds. Put on one zero, their energies agreed within 0.13 meV per atom in nine of ten, but about one magnetic run in fifty ended in another state."}, "notes": ["The moments are spins alone, and a site's is that within a sphere whose radius is about 0.4 of its atom's shortest bond.", "A label such as Br1 counts that element's sites, in the structure's order.", "The values with spin–orbit coupling rest on a further run, with no atom moved and the spins started along c. All the others leave it out."], "caution": "Some of these results are doubtful; see the notes after them.", "structure": {"cell": {"a": 4.15, "b": 10.316, "c": 10.708}, "sites": [["Tl", "4d", 0, 0.2406, 0], ["Ag", "2b", 0.5, 0, 0.2519], ["Br", "2b", 0.5, 0, 0.491], ["Br", "4e", 0.5, 0.2504, 0.2509], ["Cl", "2b", 0.5, 0, 0.0222]], "relaxed_in": "r²SCAN+rVV10", "starting_structure": "a calculated one from the Open Quantum Materials Database"}, "values": {"magnetic_order": "antiferromagnetic", "kind_of_order_is_decided_in_this_method": true, "net_moment_μB_per_formula_unit": 0.0, "site_moments_μB": {"Ag": [0.27, -0.27], "Br1": [0.11, -0.11], "Br2": [0.1, -0.1], "Cl": [0.09, -0.09]}, "with_spin_orbit": {"sizes_of_spin_moments_μB": {"Ag": 0.26}}, "without_it_on_the_same_k_points": {"sizes_of_spin_moments_μB": {"Ag": 0.26}}, "list_of_orders": [{"order": "the ground state's order (spins opposed in all of the Ag–Ag pairs at 4.17 Å and all at 7.40 Å)", "energy_meV_per_magnetic_atom": -42}, {"order": "spins opposed in none of the Ag–Ag pairs at 4.17 Å and all at 7.40 Å", "energy_meV_per_magnetic_atom": -38}, {"order": "spins opposed in all of the Ag–Ag pairs at 4.17 Å and half at 7.40 Å", "energy_meV_per_magnetic_atom": -11.5}, {"order": "spins opposed in none of the Ag–Ag pairs at 4.17 Å and half at 7.40 Å", "energy_meV_per_magnetic_atom": -9.8}, {"order": "parallel spins (0.1 μB on Ag)", "energy_meV_per_magnetic_atom": 0}]}, "ground_state": {"method": "r²SCAN+rVV10", "program": "dft", "energy_above_hull_meV_per_atom": 72}, "notes_on_the_results": {"notes": ["By their coarse meshes of k-points, the list's energies can be several meV off.", "Spins are opposed in all of the Ag–Ag pairs at 4.15 Å. The spins form alternating (102) layers, 3.3 Å apart.", "This is the lowest state found from seven collinear starts. The list's distances and energies, per Ag, are from rougher runs with fewer k-points, on the structure relaxed from parallel spins. With the two compared states relaxed and with the full k-points, this state lies 42 meV per Ag below parallel spins. The list leaves out the state without moments, which lies at +4.2.", "In r²SCAN+rVV10, a gap as narrow as this crystal's is often half the real one, or less."]}}